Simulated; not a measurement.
{"formula": "MnNb2O6", "space_group": "Pbcn", "property": "the electronic and static permittivities, Born charges and optical vibrations at Γ", "method": {"name": "the dielectric response, starting from the crystal as relaxed in HSE06", "program": "our DFT code", "run_in": "HSE06", "as_run": ["Our DFT code calculated the response to a field and the vibrations at Γ by perturbation theory in HSE06, for the relaxed crystal, in its magnetic order. The force constants come from a coarser k-mesh than usual, on which soft polar vibrations come out too soft."], "by_quantity": ["birefringence: HSE06, of the electrons alone, at long wavelengths; in size", "refractive index: HSE06, of the electrons alone, at long wavelengths"], "in_general": "Perturbation theory gives the electronic permittivity and, except in most magnets, the Born charges. Where it can't take the ground state's functional, another stands in. Harmonic vibrations give the ions' part. Against measurements, r²SCAN's electronic permittivity was typically 5% off (HSE06's 2%), at worst 31% high or 66% low, and the top frequency 3%. Across 120 crystals, r²SCAN's static permittivity was typically 4% off below 20, and 21% above. Our DFT code gives the electrons' response and force constants. A repeat uses VASP. Our own scripts take slopes where runs give only forces or Berry phases, impose symmetry and sum rules, find the modes, and apply Gonze and Lee's formulas."}, "notes": ["Our DFT code calculated the response to a field and the vibrations at Γ by perturbation theory in HSE06, for the relaxed crystal, in its magnetic order. The force constants come from a coarser k-mesh than usual, on which soft polar vibrations come out too soft."], "values": {"electronic_permittivity": 4.74, "static_permittivity": 23.3, "refractive_index": 2.176, "birefringence": 0.108, "lowest_optical_vibration_at_Γ_in_cm⁻¹": 65, "highest_vibration_at_Γ_without_the_longitudinal_shift_in_cm⁻¹": 897, "highest_vibration_at_Γ_with_the_longitudinal_shift_in_cm⁻¹": 901}, "structure": {"cell": {"a": 14.447, "b": 5.785, "c": 5.066}, "sites": [["Mn", "4c", 0, 0.177, 0.25], ["Nb", "8d", 0.1624, 0.3194, 0.7596], ["O", "8d", 0.0822, 0.1198, 0.9026], ["O", "8d", 0.0998, 0.4007, 0.4411], ["O", "8d", 0.2444, 0.3708, 0.0879]], "relaxed_in": "HSE06", "starting_structure": "a measured one from the Crystallography Open Database"}, "notes_on_the_results": {"notes": ["Electronic permittivity ε∞, with the ions held: 4.70 along a, 4.52 along b and 4.99 along c, with a mean of 4.74. Well below the gap and above the vibrations, the mean gives a refractive index of 2.176, and the birefringence is 0.108.", "Born charges in e, as means over directions: Mn +2.89 (principal values +2.58, +2.60 and +3.47), Nb +6.07 (principal values +5.15, +6.01 and +7.06), O1 −2.26 (principal values −4.14, −1.51 and −1.14), O2 −2.56 (principal values −4.19, −2.34 and −1.15), O3 −2.69 (principal values −4.70, −2.41 and −0.97).", "Static permittivity, with the ions free and the cell held: 18.5 along a, 20.6 along b and 30.9 along c, with a mean of 23.3. Of the 18.6 that the ions add to the mean, 5.72 comes from the vibration at 225 cm⁻¹ (kinetic energy 71% O, 17% Nb and 13% Mn), 1.71 from that at 246 cm⁻¹ (53% Nb and 47% O) and 1.57 from that at 188 cm⁻¹ (53% Mn, 28% Nb and 19% O). The lowest vibration that adds 0.1 or more is at 125 cm⁻¹ (65% Nb and 31% Mn), and adds 0.13. The polar vibrations' mean frequency, weighted by what each adds and taken over inverse squares, is 231 cm⁻¹.", "Optical vibrations at Γ, without the longitudinal shift, run from 65 to 897 cm⁻¹, and number 105. The lowest one's kinetic energy is 70% Nb and 29% O, and the highest one's 85% O and 15% Nb. With the field that a long polar wave brings, the highest frequency in any direction is 901 cm⁻¹."]}, "run_times": {"this_calculation": ["Our DFT code, HSE06 DFPT Γ-point phonons with their ground state (36 atoms, 12 k-points, spin-polarised): 3.2 h on 32 vCPUs (Intel Xeon).", "Our DFT code, HSE06 single point (36 atoms, 12 k-points, spin-polarised): 65 s on 16 vCPUs (Intel Xeon).", "Our DFT code, HSE06 DFPT permittivity and Born charges with their ground state (36 atoms, 12 k-points, spin-polarised): 15 min on 32 vCPUs (AMD EPYC).", "Together these used 109 vCPU-hours."]}}